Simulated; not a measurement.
{"formula": "GaAlF6", "space_group": "R-3", "property": "point defect", "of": {"defect": "Mg on Ga's site"}, "method": {"name": "HSE06 supercell at one k-point, with the atoms held where r²SCAN left them after a search in PBEsol, and corrected for its size", "program": "VASP 6.6.1, with our DFT code for the band gap and the permittivities, and pydefect 0.10.1 for the correction", "known_error": "Only two deep acceptors' levels were checked, which were 0.06 and 0.13 eV deeper than measured; it binds localised holes less deeply than our study in r²SCAN, by up to 2 eV in the widest gaps."}, "notes": ["Charges from +1 to −1 were calculated, in a supercell of 64 atoms whose images lie 9.8 Å apart. There, at one mean-value k-point, away from Γ, VASP relaxed twelve defect structures with PBEsol, and then, with r²SCAN, the best at each charge that the defect held. A relaxation stops, often at its first step in the second functional, once it is predicted to gain under 4 meV more in the first or 8 meV in the second, and that gain is counted. One that runs out of steps may have up to 50 meV left. The size correction (after Kumagai and Oba) uses a static permittivity of 5.2 to 5.7 by axis.", "Only the nearest neighbours are listed, so longer bonds may be left out.", "The remaining notes are on the crystal's structure and ground state.", "The gap of a halide in r²SCAN is typically 25 to 35% too narrow, by our tests."], "caution": "Some of these results are doubtful; see the notes after them.", "values": {"host_band_gap_eV": 8.92, "stable_charges": [0, -1], "further_charges_may_be_stable": true, "transition_levels": [{"charges": "0/-1", "above_valence_band_eV": 1.23, "below_conduction_band_eV": 7.69}]}, "structure": {"cell": {"a": 4.903, "c": 12.792}, "sites": [["Ga", "3a", 0, 0, 0], ["Al", "3b", 0, 0, 0.5], ["F", "18f", 0.0082, 0.3986, 0.2481]], "relaxed_in": "r²SCAN", "starting_structure": "a calculated one from the Alexandria database"}, "ground_state": {"method": "r²SCAN", "program": "our DFT code", "energy_above_hull_meV_per_atom": 4, "magnetic_order": "none"}, "notes_on_the_results": {"notes": ["VASP then ran HSE06 on two of the defect's structures and on the perfect cell, with the atoms held. Those are the states that were stable in r²SCAN or might become so, and the hybrid hasn't tested any other charge. The valence-band top is the perfect cell's highest level, moved by r²SCAN's step from its k-point to the true top, and the gap of 8.9 eV is HSE06's by our DFT code.", "As the Fermi level rises through the gap, the defect's charge goes from 0 to −1. (0/−1) lies 1.23 eV above the valence-band top and 7.69 eV below the conduction-band bottom. No positive state was found to be stable in the gap (but no starting structure put a second hole into the first one's distortion).", "Counting from the valence-band top, the study from r²SCAN's energies, in the same gap, has (0/−1) at 3.21 eV. That study's energy at a charge of 0 isn't plain r²SCAN's, whose self-interaction tends to spread a carrier. The trapped hole's energy is taken from its orbital, as calculated in the same structure without that carrier.", "At a charge of −1, it has 6 F at 1.94 Å, where Ga had 6 F at 1.89 Å. At a charge of 0, with one unpaired electron and 76% of the atoms' spin on one F, it has 6 F at 1.85 to 2.18 Å, where Ga had 6 F at 1.89 Å, and lies 0.3 Å off the site.", "With self-interaction taken out, the study in r²SCAN traps a hole 3.21 eV from the valence-band top, at a charge of 0. Methods can differ by half an eV or more on such a carrier, even on one structure.", "HSE06 often makes so wide a gap too narrow, by a few tenths of an eV or, in the widest, by over 2 eV, so levels may lie further from one edge or both than is given, and one just inside the true gap may be missed."]}, "run_times": {"this_property": ["Our DFT code, r²SCAN single point (8 atoms, 100 k-points): 5 s on 4 vCPUs (AMD EPYC).", "Our DFT code, HSE06 single point with band energies (8 atoms, 4×4×4 k-mesh, bands at 1 k-point): 15 s on 16 vCPUs (AMD EPYC).", "Our DFT code, r²SCAN single point with band energies (8 atoms, 6×6×6 k-mesh, bands at 4 k-points): 6 s on 4 vCPUs (AMD EPYC).", "Our DFT code, r²SCAN DFPT Γ-point phonons, permittivity and Born charges with their ground state (8 atoms, 100 k-points, further k-points of its own for the field's response): 11 s on 16 vCPUs (AMD EPYC).", "pydefect, finite-size charge corrections, 17 runs: 1 to 2 s each on 4 vCPUs, summing to 33 s.", "Its runs, timed or not, include those on the perfect crystal, and the semilocal search for the defect's structures."]}}